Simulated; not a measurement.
{"formula": "LiPb2PaS5", "space_group": "Cmc2_1", "property": "relaxed structure and formation energy", "method": {"name": "r²SCAN+rVV10", "program": "dft", "known_error": "On compounds of Pa to Cm in our tests, with or without rVV10, it missed over 50 measured formation enthalpies by 0.07 to 0.08 eV per atom and 147 volumes by 2.2% on average. Its competing phases and elements may have used any of our builds. Put on one zero, their energies agreed within 0.13 meV per atom in nine of ten, but about one magnetic run in fifty ended in another state."}, "notes": ["A learned potential took the relaxation's first steps, and DFT finished it. No distortion of lower symmetry was looked for, except any that an order of spins or orbitals brings, so the crystal may be unstable against one.", "The values with spin–orbit coupling rest on a further run, with no atom moved. All the others leave it out. With Pa to Cm we haven't tested the coupling's effect on the formation energy against measurement, and it can differ much between functionals and between programs.", "The hull is built from a list of measured and predicted phases of these elements, in the same method. Most of those were relaxed by a learned potential and then loosely by DFT, which in a few left the potential's cell as it was.", "In our tests the cohesive energies of Th to Cm missed by up to 1 eV per atom.", "Without spin–orbit coupling, which lowers free atoms of Tl, Pb, Bi and Po, the cohesive energy is too high.", "A label such as Pb1 counts that element's sites, in the structure's order.", "The formation energy is relative to bcc Li, fcc Pb, tetragonal Pa and orthorhombic S₈.", "Our list of phases has no other structure of this formula, so none was compared.", "Few compounds of Pa have been made, so a missing competing phase is likelier than usual.", "Protactinium has no stable isotope, so this crystal is radioactive.", "Without spin–orbit coupling, the gap in r²SCAN+rVV10 of a compound of Pb, Bi or Po can be far wider than the real one, as it is in PbTe and Bi₂Te₃.", "With spin–orbit coupling a gap in r²SCAN+rVV10 is usually too narrow, so it needn't be nearer the real one than the gap without."], "values": {"formation_energy_eV_per_atom": -1.236, "energy_above_hull_meV_per_atom": 23, "cohesive_energy_eV_per_atom": 4.58, "band_gap_eV": 1.36, "gap_is_direct": false, "least_direct_gap_eV": 1.39, "density_g_per_cm3": 6.17, "volume_Å3_per_atom": 24.31, "magnetic_order": "none", "formation_energy_with_spin_orbit_eV_per_atom": -1.189, "band_gap_with_spin_orbit_eV": 1.16, "least_direct_gap_with_spin_orbit_eV": 1.24, "dimensions_of_bonding": 3, "is_polar": true, "nearest_neighbours_Å": {"Li–S": 2.37, "Pa–S": 2.6, "Pb–S": 2.77}, "neighbours": {"Li": "4 S (1 at 2.37, 2 at 2.43 and 1 at 2.58 Å) [LiS₄, with angles of 94, 95, 113 and 123°]", "Pb1": "7 S at 2.77 to 3.38 Å [1 more S at 3.53 Å]", "Pb2": "6 S at 2.92 to 3.06 Å", "Pa": "6 S at 2.60 to 2.69 Å [PaS₆ octahedron, angles 81 to 100°]", "S1": "1 Li at 2.37 Å and 4 Pb (2 at 2.77 and 2 at 2.97 Å)", "S2": "1 Pa at 2.63 Å and 4 Pb (2 at 2.92 and 2 at 3.31 Å)", "S3": "1 Li at 2.58 Å and 2 Pa at 2.64 Å", "S4": "2 Pa at 2.69 Å (97° apart) and 3 Pb (1 at 3.06 and 2 at 3.38 Å)", "S5": "2 Li at 2.43 Å, 1 Pa at 2.60 Å and 2 Pb at 2.96 and 3.06 Å"}, "shortest_distances_of_other_pairs_Å": {"Li–Pa": 3.52, "Pb–Pb": 3.81, "Pb–Pa": 3.91, "Li–Pb": 3.99}, "lowest_mixture_of_other_formulas": [{"formula": "PbS", "space_group": "Fm-3m", "share_of_atoms": 0.444, "formation_energy_eV_per_atom": -0.671, "structure_is_from": "the Materials Project"}, {"formula": "Li3PaS4", "space_group": "P2/c", "share_of_atoms": 0.296, "formation_energy_eV_per_atom": -1.688, "structure_is_from": "Alexandria"}, {"formula": "Pa2S5", "space_group": "C2/c", "share_of_atoms": 0.259, "formation_energy_eV_per_atom": -1.776, "structure_is_from": "Alexandria"}], "energy_above_that_mixture_meV_per_atom": 23}, "structure": {"cell": {"a": 4.037, "b": 17.134, "c": 12.652}, "sites": [["Li", "4a", 0, 0.0557, 0], ["Pb", "4a", 0, 0.3927, 0.1594], ["Pb", "4a", 0, 0.4099, 0.7982], ["Pa", "4a", 0, 0.2838, 0.4313], ["S", "4a", 0, 0.0028, 0.173], ["S", "4a", 0, 0.1314, 0.4548], ["S", "4a", 0, 0.1991, 0.0637], ["S", "4a", 0, 0.2312, 0.7928], ["S", "4a", 0, 0.433, 0.3948]], "relaxed_in": "r²SCAN+rVV10", "before_relaxation": {"source": "a calculated one from the Alexandria database", "space_group": "Cmc2_1", "cell": {"a": 4.065, "b": 17.408, "c": 13.05}, "sites": [["Li", "4a", 0, 0.0619, 0], ["Pb", "4a", 0, 0.3983, 0.166], ["Pb", "4a", 0, 0.4103, 0.8076], ["Pa", "4a", 0, 0.2797, 0.4273], ["S", "4a", 0, 0.0067, 0.1715], ["S", "4a", 0, 0.1298, 0.456], ["S", "4a", 0, 0.2029, 0.0542], ["S", "4a", 0, 0.2371, 0.7934], ["S", "4a", 0, 0.4278, 0.3922]]}}, "notes_on_the_results": {"notes": ["Through its 4 S, Li shares edges with 2 Pa, and corners with 2 Li (Li–S–Li 113°) and 8 Pb. Through its 7 S, Pb1 shares faces with 3 Pb and 1 Pa, an edge with 1 Pb, and corners with 4 Li, 6 Pb and 4 Pa. Through its 6 S, Pb2 shares a face with 1 Pb, edges with 3 Pb and 2 Pa, and corners with 4 Li, 6 Pb (Pb–S–Pb 130 to 158°) and 1 Pa. Through its 6 S, Pa shares a face with 1 Pb, edges with 2 Li, 2 Pb and 2 Pa, and corners with 5 Pb.", "No moments survive from a start with parallel spins.", "The band gap is indirect, from a point near k = (0, 0.33, 0) to a point near k = (0.5, 0.5, 0.33). The least direct gap lies at a point near k = (0, 0.22, 0). Here k is in the reciprocal axes of the conventional cell."]}, "run_times": {"relaxation_and_ground_state": ["The learned potential PET-MAD, first guess at the structure, which DFT may not use (18 atoms): 9 s on 4 vCPUs (AMD EPYC).", "r²SCAN+rVV10 single point, 2 runs (18 atoms): 29 s (20 k-points) and 35 s (24 k-points, spin-polarised) on 4 vCPUs (Intel Xeon).", "r²SCAN+rVV10 relaxation, 2 runs (18 atoms): 20 s (120 k-points, 2 steps) and 33 s (24 k-points, 11 steps) on 16 vCPUs (Intel Xeon).", "r²SCAN+rVV10 single point with band energies, 3 runs (18 atoms, 24 k-points): from 6 s (bands at 16 k-points) to 18 s (bands at 49 k-points) on 16 vCPUs, summing to 33 s.", "r²SCAN+rVV10+SOC single point with band energies, 2 runs (18 atoms, 20 k-points): 12 s (with a search for the band edges over many further k-points) and 38 s (bands at 13 k-points) on 16 vCPUs.", "Together these used 41 vCPU-minutes."]}}